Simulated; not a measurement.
{"formula": "Cu2ZnSnSe4", "space_group": "I-4", "property": "Bader charges", "method": {"name": "r²SCAN, with Bader's analysis of the density", "program": "our DFT code", "known_error": "In our tests on over 100 crystals, our DFT code's and VASP's mean charges of an element differed by 0.01 e in the median, and by about 0.3 e at most, in perchlorates, where our DFT code's match a calculation with all the electrons."}, "notes": ["A Bader charge is not an oxidation state: in a salt it's usually smaller, and in an alloy it also counts how the atoms share the space.", "Our own script averages the atoms' charges, and gives any maximum of the density on a bond between two like atoms of a non-metal or metalloid to those atoms.", "The values leave out spin–orbit coupling.", "The remaining notes are on the crystal's structure and ground state.", "r²SCAN puts Cu's and Ag's filled d levels too high, so such a compound's gap is typically 0.6 to 1.1 eV too narrow, and can close."], "structure": {"cell": {"a": 5.7, "c": 11.378}, "sites": [["Cu", "2a", 0, 0, 0], ["Cu", "2c", 0, 0.5, 0.25], ["Zn", "2b", 0, 0, 0.5], ["Sn", "2d", 0, 0.5, 0.75], ["Se", "8g", 0.2333, 0.259, 0.1201]], "relaxed_in": "r²SCAN", "starting_structure": "a calculated one from the Materials Project"}, "values": {"mean_charges_e": {"Cu": 0.42, "Zn": 0.8, "Sn": 1.22, "Se": -0.72}, "mean_basin_volumes_Å3": {"Cu": 15.4, "Zn": 14.8, "Sn": 21.8, "Se": 29.4}}, "ground_state": {"method": "r²SCAN", "program": "our DFT code", "energy_above_hull_meV_per_atom": 6, "magnetic_order": "none"}, "run_times": {"this_property": ["Our DFT code, r²SCAN single point with Bader charges (8 atoms, 432 k-points): 31 s on 4 vCPUs (AMD EPYC)."]}}